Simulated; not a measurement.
{"formula": "Mg3Ir2Si", "space_group": "Fd-3m", "property": "electric field gradients and quadrupole couplings", "method": {"name": "r²SCAN", "program": "dft", "known_error": "These runs use's own PAW data, which differ from the ground state's."}, "notes": ["The gradients are for atoms at rest. Vzz is the tensor's principal value of largest size. A coupling is the size of eQVzz/h, for the isotope's tabulated quadrupole moment Q (Stone, IAEA, INDC(NDS)-0833, 2021).", "Spin–orbit coupling is left out, which can move the gradients at and beside Ir. In our tests it moved some heavy elements' by next to nothing, and Bi's in Bi₂Se₃ by over half."], "caution": "Some of these results are doubtful; see the notes after them.", "structure": {"origin_choice": 2, "cell": {"a": 11.582}, "sites": [["Mg", "48f", 0.4254, 0.125, 0.125], ["Ir", "32e", 0.2117, 0.2117, 0.2117], ["Si", "16c", 0, 0, 0]], "relaxed_in": "r²SCAN", "starting_structure": "a guess, made by putting other elements into another crystal's structure, and relaxing or resizing it with learned potentials"}, "values": {"sites": {"Mg": {"Vzz_1e21_V_per_m2": -3.05, "asymmetry": 0.35, "isotope": "25Mg", "quadrupole_coupling_size_MHz": 14.7, "highest_NQR_line_MHz": 4.3}, "Ir": {"Vzz_1e21_V_per_m2": -17.3, "asymmetry": 0.0, "Vzz_axis": "along ⟨111⟩", "isotope": "191Ir", "quadrupole_coupling_size_MHz": 341, "highest_NQR_line_MHz": 171}, "Si": {"Vzz_1e21_V_per_m2": -2.26, "asymmetry": 0.0}}}, "ground_state": {"method": "r²SCAN", "program": "dft", "energy_above_hull_meV_per_atom": 0, "magnetic_order": "none"}, "notes_on_the_results": {"notes": ["Among the atoms of Ir, Vzz lies along 4 different directions.", "By Löwdin's projections in the DFT code, Ir's d orbitals hold 8.43 electrons, and dxy + dx²−y² − (dxz + dyz)/2 − dz² is +0.01, with z along the axis of Vzz. These counts move charge from anions to cations, so they compare only between sites with like neighbours, and to about 0.03 electron. A positive imbalance makes Vzz more positive, but uneven p orbitals, which aren't counted, often outweigh it.", "The gradient at Ir is less sure than the known error says.", "At Mg and Si, a coarser mesh of k-points may change the gradient by up to a quarter, or by 0.04 × 10²¹ V/m² where it is small."]}, "run_times": {"this_property": ["r²SCAN single point with electric field gradients (24 atoms, 8×8×8 k-mesh): 98 s on 4 vCPUs (Intel Xeon).", "r²SCAN single point with electric field gradients on a coarser k-mesh as a check (24 atoms, 6×6×6 k-mesh): 29 s on 4 vCPUs (Intel Xeon).", "r²SCAN single point (24 atoms, 6×6×6 k-mesh): 87 s on 4 vCPUs (Intel Xeon).", "Together these used 14 vCPU-minutes."]}}